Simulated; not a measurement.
{"series": "on several surfaces: ZnEt₂ binds at X–H and loses Et as C₂H₆", "what_changes": "the surface", "about": "These values are gathered from the members' own records, and the series may have further members that aren't given here. A pair of members is compared in the methods that have both. The methods disagree on it if two put it in opposite orders, each by more than any stated margin, and it's otherwise too close to tell if one is within that margin. Signs are counted likewise. A percentage is null where the mean size is within the margin. Agreement between methods doesn't show that they're right.", "quantities": [{"quantity": "the barrier from the lowest earlier minimum on the surface to the saddle, in eV", "methods_and_checks": [{"for": ["4H-SiC(0001), with one H on each top Si atom"], "about": "Plane-wave PAW DFT on slabs in VASP 6.6.1, with no zero-point terms. A learned potential proposed the structures, r²SCAN+rVV10 converged them, and any other method is a single point on those. This sort of step hasn't been checked against measurements. Where 17 of our saddles' energies from the gas were set against experiments, mostly for small molecules on silicon and metals, r²SCAN+rVV10 was off by 0.38 eV on average (70% of their mean size), and too low in 16. On the same structures the error was 0.30 eV (55%) in rev-vdW-DF2, 0.28 eV (51%) in RPBE. These checks, and any counts of repeated searches, are from calculations in our DFT code, another code. On our DFT code's structures for 81 cases, VASP's barriers and energies differed from that code's by a mean 0.016 eV in r²SCAN+rVV10 (1.4% of their mean size), by 0.009 eV or less in HSE06-D3(BJ) and RPBE (under 1%), and by 0.031 eV in rev-vdW-DF2 (3%). In the 38 quickest of 64 cases that were repeated whole, r²SCAN+rVV10's values differed by a median 0.013 eV (1%). But three of those searches ended with another path or site, and had values up to fourfold, or 1.5 eV, apart. RPBE has no dispersion term, so can put a state that dispersion binds, as it does a large adsorbed molecule, far too high. The methods' agreement is therefore also counted without it. A value “on a cluster” is a hybrid's on the slab, corrected to the named method on a cluster that is cut from it, and so isn't independent of that hybrid's."}, {"for": ["4H-SiC(0001), with one OH on each top Si atom", "α-cristobalite SiO₂(101) with 2.4 OSiMe₃ and 2.4 OH per nm²", "β-Si₃N₄(10-10) with 4.5 NH₂ and 4.5 NH per nm²"], "about": "Plane-wave PAW DFT on slabs in VASP 6.6.1, with no zero-point terms. A learned potential proposed the structures, r²SCAN+rVV10 converged them, and any other method is a single point on those. This sort of step missed our check against measurements. Against 4 measured apparent activation energies, of silanes with silica's OH and of water with Al–CH₃, with zero-point terms added, r²SCAN+rVV10 was off by 0.27 eV on average (31% of their mean size), and too low in 2. On the same structures the error was 0.26 eV (30%) in HSE06-D3(BJ), 0.28 eV (33%) in rev-vdW-DF2, 0.48 eV (56%) in RPBE. Of 5 differences over 0.3 eV between those cases, r²SCAN+rVV10 had the right sign in 3, and was off by 0.45 eV (55%) on average. One reference was measured in supercritical CO₂, and one is our slope through two measured rates. No barrier of a metal precursor, or on a nitride, was checked. As a rough test of energies, one molecule's ligand exchanges in r²SCAN+rVV10 released this share of a whole cycle's measured heat, which includes the film's condensation: 72% for Al₂O₃. These checks, and any counts of repeated searches, are from calculations in our DFT code, another code. On our DFT code's structures for 81 cases, VASP's barriers and energies differed from that code's by a mean 0.016 eV in r²SCAN+rVV10 (1.4% of their mean size), by 0.009 eV or less in HSE06-D3(BJ) and RPBE (under 1%), and by 0.031 eV in rev-vdW-DF2 (3%). In the 38 quickest of 64 cases that were repeated whole, r²SCAN+rVV10's values differed by a median 0.013 eV (1%). But three of those searches ended with another path or site, and had values up to fourfold, or 1.5 eV, apart. RPBE has no dispersion term, so can put a state that dispersion binds, as it does a large adsorbed molecule, far too high. The methods' agreement is therefore also counted without it. A value “on a cluster” is a hybrid's on the slab, corrected to the named method on a cluster that is cut from it, and so isn't independent of that hybrid's."}, {"for": ["AlN(10-10), with one OH on each top Al and one H on each top N", "GaN(10-10), with one NH₂ on each top Ga and one H on each top N", "aminated monoclinic HfO₂(001), with 3.8 bridging NH₂ and 3.8 bridging OH per nm²", "hydroxylated MgO(111), with 13.1 bridging OH per nm²", "hydroxylated bixbyite In₂O₃(111), with 3.4 bridging OH per nm²", "hydroxylated monoclinic ZrO₂(-111), with 4.5 bridging OH per nm²", "hydroxylated monoclinic ZrO₂(001), with 7.5 bridging OH per nm²", "hydroxylated α-Al₂O₃(0001), with 5.1 terminal OH and 5.1 bridging OH per nm²", "hydroxylated β-Ga₂O₃(010), with 5.8 terminal OH and 5.8 bridging OH per nm²"], "about": "Plane-wave PAW DFT on slabs in VASP 6.6.1, with no zero-point terms. A learned potential proposed the structures, r²SCAN+rVV10 converged them, and any other method is a single point on those. This sort of step missed our check against measurements. Against 4 measured apparent activation energies, of silanes with silica's OH and of water with Al–CH₃, with zero-point terms added, r²SCAN+rVV10 was off by 0.27 eV on average (31% of their mean size), and too low in 2. On the same structures the error was 0.26 eV (30%) in HSE06-D3(BJ), 0.28 eV (33%) in rev-vdW-DF2, 0.48 eV (56%) in RPBE. Of 5 differences over 0.3 eV between those cases, r²SCAN+rVV10 had the right sign in 3, and was off by 0.45 eV (55%) on average. One reference was measured in supercritical CO₂, and one is our slope through two measured rates. No barrier of a metal precursor, or on a nitride, was checked. As a rough test of energies, one molecule's ligand exchanges in r²SCAN+rVV10 released this share of a whole cycle's measured heat, which includes the film's condensation: 72% for Al₂O₃. These checks, and any counts of repeated searches, are from calculations in our DFT code, another code. On our DFT code's structures for 81 cases, VASP's barriers and energies differed from that code's by a mean 0.016 eV in r²SCAN+rVV10 (1.4% of their mean size), by 0.009 eV or less in HSE06-D3(BJ) and RPBE (under 1%), and by 0.031 eV in rev-vdW-DF2 (3%). In the 38 quickest of 64 cases that were repeated whole, r²SCAN+rVV10's values differed by a median 0.013 eV (1%). But three of those searches ended with another path or site, and had values up to fourfold, or 1.5 eV, apart. RPBE has no dispersion term, so can put a state that dispersion binds, as it does a large adsorbed molecule, far too high. The methods' agreement is therefore also counted without it."}], "members": [{"member": "4H-SiC(0001), with one H on each top Si atom", "r²SCAN+rVV10": 1.64, "CCSD(T) on a cluster": 1.94, "HSE06-D3(BJ)": 1.75, "rev-vdW-DF2": 1.68, "RPBE": 1.98, "ωB97M-V on a cluster": 2.0}, {"member": "4H-SiC(0001), with one OH on each top Si atom", "r²SCAN+rVV10": 0.49, "CCSD(T) on a cluster": 0.61, "HSE06-D3(BJ)": 0.57, "rev-vdW-DF2": 0.61, "RPBE": 0.96, "ωB97M-V on a cluster": 0.66}, {"member": "AlN(10-10), with one OH on each top Al and one H on each top N", "r²SCAN+rVV10": 0.73, "HSE06-D3(BJ)": 0.75, "rev-vdW-DF2": 0.69, "RPBE": 0.6}, {"member": "GaN(10-10), with one NH₂ on each top Ga and one H on each top N", "r²SCAN+rVV10": 0.86, "HSE06-D3(BJ)": 0.89, "rev-vdW-DF2": 0.83, "RPBE": 0.84}, {"member": "aminated monoclinic HfO₂(001), with 3.8 bridging NH₂ and 3.8 bridging OH per nm²", "r²SCAN+rVV10": 1.46, "HSE06-D3(BJ)": 1.48, "rev-vdW-DF2": 1.4, "RPBE": 1.27}, {"member": "hydroxylated MgO(111), with 13.1 bridging OH per nm²", "r²SCAN+rVV10": 0.7, "HSE06-D3(BJ)": 0.74, "rev-vdW-DF2": 0.75, "RPBE": 1.02}, {"member": "hydroxylated bixbyite In₂O₃(111), with 3.4 bridging OH per nm²", "note": "Its own record lists a doubt. Its barrier is out of a deeper well, in which a ligand has passed to the surface.", "r²SCAN+rVV10": 0.78, "HSE06-D3(BJ)": 0.89, "rev-vdW-DF2": 0.72, "RPBE": 0.68}, {"member": "hydroxylated monoclinic ZrO₂(-111), with 4.5 bridging OH per nm²", "note": "Its own record lists a doubt.", "r²SCAN+rVV10": 1.06, "HSE06-D3(BJ)": 1.07, "rev-vdW-DF2": 0.97, "RPBE": 0.89}, {"member": "hydroxylated monoclinic ZrO₂(001), with 7.5 bridging OH per nm²", "r²SCAN+rVV10": 0.54, "HSE06-D3(BJ)": 0.58, "rev-vdW-DF2": 0.52, "RPBE": 0.42}, {"member": "hydroxylated α-Al₂O₃(0001), with 5.1 terminal OH and 5.1 bridging OH per nm²", "r²SCAN+rVV10": 0.59, "HSE06-D3(BJ)": 0.65, "rev-vdW-DF2": 0.65, "RPBE": 1.01}, {"member": "hydroxylated β-Ga₂O₃(010), with 5.8 terminal OH and 5.8 bridging OH per nm²", "r²SCAN+rVV10": 0.36, "HSE06-D3(BJ)": 0.4, "rev-vdW-DF2": 0.4, "RPBE": 0.39}, {"member": "α-cristobalite SiO₂(101) with 2.4 OSiMe₃ and 2.4 OH per nm²", "r²SCAN+rVV10": 0.85, "CCSD(T) on a cluster": 0.98, "HSE06-D3(BJ)": 0.91, "rev-vdW-DF2": 0.87, "RPBE": 1.08, "ωB97M-V on a cluster": 1.02}, {"member": "β-Si₃N₄(10-10) with 4.5 NH₂ and 4.5 NH per nm²", "r²SCAN+rVV10": 1.27, "HSE06-D3(BJ)": 1.31, "rev-vdW-DF2": 1.25, "RPBE": 0.83}], "agreement": {"margin": 0.03, "all methods but CCSD(T) on a cluster and RPBE and ωB97M-V on a cluster": {"on_each_member's_sign": {"agree": 13, "disagree": 0}, "on_each_pair's_order": {"agree": 71, "disagree": 1, "too_close_to_tell": 6}}, "all methods": {"on_each_member's_sign": {"agree": 13, "disagree": 0}, "on_each_pair's_order": {"agree": 52, "disagree": 18, "too_close_to_tell": 8}}, "HSE06-D3(BJ) against r²SCAN+rVV10": {"on_each_member's_sign": {"agree": 13, "disagree": 0}, "on_each_pair's_order": {"agree": 73, "disagree": 0, "too_close_to_tell": 5}, "mean_difference": 0.0508, "mean_absolute_difference_as_percent_of_the_mean_size": 5.8, "mean_absolute_difference_in_changes_between_members_as_percent_of_their_mean_size": 8.2}, "rev-vdW-DF2 against r²SCAN+rVV10": {"on_each_member's_sign": {"agree": 13, "disagree": 0}, "on_each_pair's_order": {"agree": 73, "disagree": 1, "too_close_to_tell": 4}, "mean_difference": 0.000769, "mean_absolute_difference_as_percent_of_the_mean_size": 5.7, "mean_absolute_difference_in_changes_between_members_as_percent_of_their_mean_size": 15.7}, "RPBE against r²SCAN+rVV10": {"on_each_member's_sign": {"agree": 13, "disagree": 0}, "on_each_pair's_order": {"agree": 55, "disagree": 18, "too_close_to_tell": 5}, "mean_difference": 0.0492, "mean_absolute_difference_as_percent_of_the_mean_size": 26.3, "mean_absolute_difference_in_changes_between_members_as_percent_of_their_mean_size": 73.6}, "CCSD(T) on a cluster against r²SCAN+rVV10": {"on_each_member's_sign": {"agree": 3, "disagree": 0}, "on_each_pair's_order": {"agree": 3, "disagree": 0}, "mean_difference": 0.183, "mean_absolute_difference_as_percent_of_the_mean_size": 18.5, "mean_absolute_difference_in_changes_between_members_as_percent_of_their_mean_size": 15.7}, "ωB97M-V on a cluster against r²SCAN+rVV10": {"on_each_member's_sign": {"agree": 3, "disagree": 0}, "on_each_pair's_order": {"agree": 3, "disagree": 0}, "mean_difference": 0.233, "mean_absolute_difference_as_percent_of_the_mean_size": 23.5, "mean_absolute_difference_in_changes_between_members_as_percent_of_their_mean_size": 16.5}}}, {"quantity": "the largest rise on the whole way from the reactants to the products, any desorption included, in eV", "methods_and_checks": [{"for": ["4H-SiC(0001), with one H on each top Si atom"], "about": "Plane-wave PAW DFT on slabs in VASP 6.6.1, with no zero-point terms. A learned potential proposed the structures, r²SCAN+rVV10 converged them, and any other method is a single point on those. This sort of step hasn't been checked against measurements. Where 17 of our saddles' energies from the gas were set against experiments, mostly for small molecules on silicon and metals, r²SCAN+rVV10 was off by 0.38 eV on average (70% of their mean size), and too low in 16. On the same structures the error was 0.30 eV (55%) in rev-vdW-DF2, 0.28 eV (51%) in RPBE. These checks, and any counts of repeated searches, are from calculations in our DFT code, another code. On our DFT code's structures for 81 cases, VASP's barriers and energies differed from that code's by a mean 0.016 eV in r²SCAN+rVV10 (1.4% of their mean size), by 0.009 eV or less in HSE06-D3(BJ) and RPBE (under 1%), and by 0.031 eV in rev-vdW-DF2 (3%). In the 38 quickest of 64 cases that were repeated whole, r²SCAN+rVV10's values differed by a median 0.013 eV (1%). But three of those searches ended with another path or site, and had values up to fourfold, or 1.5 eV, apart. RPBE has no dispersion term, so can put a state that dispersion binds, as it does a large adsorbed molecule, far too high. The methods' agreement is therefore also counted without it. A value “on a cluster” is a hybrid's on the slab, corrected to the named method on a cluster that is cut from it, and so isn't independent of that hybrid's."}, {"for": ["4H-SiC(0001), with one OH on each top Si atom", "α-cristobalite SiO₂(101) with 2.4 OSiMe₃ and 2.4 OH per nm²", "β-Si₃N₄(10-10) with 4.5 NH₂ and 4.5 NH per nm²"], "about": "Plane-wave PAW DFT on slabs in VASP 6.6.1, with no zero-point terms. A learned potential proposed the structures, r²SCAN+rVV10 converged them, and any other method is a single point on those. This sort of step missed our check against measurements. Against 4 measured apparent activation energies, of silanes with silica's OH and of water with Al–CH₃, with zero-point terms added, r²SCAN+rVV10 was off by 0.27 eV on average (31% of their mean size), and too low in 2. On the same structures the error was 0.26 eV (30%) in HSE06-D3(BJ), 0.28 eV (33%) in rev-vdW-DF2, 0.48 eV (56%) in RPBE. Of 5 differences over 0.3 eV between those cases, r²SCAN+rVV10 had the right sign in 3, and was off by 0.45 eV (55%) on average. One reference was measured in supercritical CO₂, and one is our slope through two measured rates. No barrier of a metal precursor, or on a nitride, was checked. As a rough test of energies, one molecule's ligand exchanges in r²SCAN+rVV10 released this share of a whole cycle's measured heat, which includes the film's condensation: 72% for Al₂O₃. These checks, and any counts of repeated searches, are from calculations in our DFT code, another code. On our DFT code's structures for 81 cases, VASP's barriers and energies differed from that code's by a mean 0.016 eV in r²SCAN+rVV10 (1.4% of their mean size), by 0.009 eV or less in HSE06-D3(BJ) and RPBE (under 1%), and by 0.031 eV in rev-vdW-DF2 (3%). In the 38 quickest of 64 cases that were repeated whole, r²SCAN+rVV10's values differed by a median 0.013 eV (1%). But three of those searches ended with another path or site, and had values up to fourfold, or 1.5 eV, apart. RPBE has no dispersion term, so can put a state that dispersion binds, as it does a large adsorbed molecule, far too high. The methods' agreement is therefore also counted without it. A value “on a cluster” is a hybrid's on the slab, corrected to the named method on a cluster that is cut from it, and so isn't independent of that hybrid's."}, {"for": ["AlN(10-10), with one OH on each top Al and one H on each top N", "GaN(10-10), with one NH₂ on each top Ga and one H on each top N", "aminated monoclinic HfO₂(001), with 3.8 bridging NH₂ and 3.8 bridging OH per nm²", "hydroxylated MgO(111), with 13.1 bridging OH per nm²", "hydroxylated bixbyite In₂O₃(111), with 3.4 bridging OH per nm²", "hydroxylated monoclinic ZrO₂(-111), with 4.5 bridging OH per nm²", "hydroxylated monoclinic ZrO₂(001), with 7.5 bridging OH per nm²", "hydroxylated α-Al₂O₃(0001), with 5.1 terminal OH and 5.1 bridging OH per nm²", "hydroxylated β-Ga₂O₃(010), with 5.8 terminal OH and 5.8 bridging OH per nm²"], "about": "Plane-wave PAW DFT on slabs in VASP 6.6.1, with no zero-point terms. A learned potential proposed the structures, r²SCAN+rVV10 converged them, and any other method is a single point on those. This sort of step missed our check against measurements. Against 4 measured apparent activation energies, of silanes with silica's OH and of water with Al–CH₃, with zero-point terms added, r²SCAN+rVV10 was off by 0.27 eV on average (31% of their mean size), and too low in 2. On the same structures the error was 0.26 eV (30%) in HSE06-D3(BJ), 0.28 eV (33%) in rev-vdW-DF2, 0.48 eV (56%) in RPBE. Of 5 differences over 0.3 eV between those cases, r²SCAN+rVV10 had the right sign in 3, and was off by 0.45 eV (55%) on average. One reference was measured in supercritical CO₂, and one is our slope through two measured rates. No barrier of a metal precursor, or on a nitride, was checked. As a rough test of energies, one molecule's ligand exchanges in r²SCAN+rVV10 released this share of a whole cycle's measured heat, which includes the film's condensation: 72% for Al₂O₃. These checks, and any counts of repeated searches, are from calculations in our DFT code, another code. On our DFT code's structures for 81 cases, VASP's barriers and energies differed from that code's by a mean 0.016 eV in r²SCAN+rVV10 (1.4% of their mean size), by 0.009 eV or less in HSE06-D3(BJ) and RPBE (under 1%), and by 0.031 eV in rev-vdW-DF2 (3%). In the 38 quickest of 64 cases that were repeated whole, r²SCAN+rVV10's values differed by a median 0.013 eV (1%). But three of those searches ended with another path or site, and had values up to fourfold, or 1.5 eV, apart. RPBE has no dispersion term, so can put a state that dispersion binds, as it does a large adsorbed molecule, far too high. The methods' agreement is therefore also counted without it."}], "members": [{"member": "4H-SiC(0001), with one H on each top Si atom", "r²SCAN+rVV10": 1.64, "CCSD(T) on a cluster": 1.94, "HSE06-D3(BJ)": 1.75, "rev-vdW-DF2": 1.68, "RPBE": 2.22, "ωB97M-V on a cluster": 2.0}, {"member": "4H-SiC(0001), with one OH on each top Si atom", "r²SCAN+rVV10": 0.49, "CCSD(T) on a cluster": 0.61, "HSE06-D3(BJ)": 0.57, "rev-vdW-DF2": 0.61, "RPBE": 1.32, "ωB97M-V on a cluster": 0.66}, {"member": "AlN(10-10), with one OH on each top Al and one H on each top N", "r²SCAN+rVV10": 0.73, "HSE06-D3(BJ)": 0.75, "rev-vdW-DF2": 0.69, "RPBE": 1.16}, {"member": "GaN(10-10), with one NH₂ on each top Ga and one H on each top N", "r²SCAN+rVV10": 0.86, "HSE06-D3(BJ)": 0.89, "rev-vdW-DF2": 0.83, "RPBE": 1.63}, {"member": "aminated monoclinic HfO₂(001), with 3.8 bridging NH₂ and 3.8 bridging OH per nm²", "r²SCAN+rVV10": 1.46, "HSE06-D3(BJ)": 1.48, "rev-vdW-DF2": 1.4, "RPBE": 1.86}, {"member": "hydroxylated MgO(111), with 13.1 bridging OH per nm²", "r²SCAN+rVV10": 0.7, "HSE06-D3(BJ)": 0.74, "rev-vdW-DF2": 0.75, "RPBE": 1.45}, {"member": "hydroxylated bixbyite In₂O₃(111), with 3.4 bridging OH per nm²", "note": "Its own record lists a doubt. Its barrier is out of a deeper well, in which a ligand has passed to the surface.", "r²SCAN+rVV10": 0.78, "HSE06-D3(BJ)": 0.89, "rev-vdW-DF2": 0.72, "RPBE": 1.07}, {"member": "hydroxylated monoclinic ZrO₂(-111), with 4.5 bridging OH per nm²", "note": "Its own record lists a doubt.", "r²SCAN+rVV10": 1.06, "HSE06-D3(BJ)": 1.07, "rev-vdW-DF2": 0.97, "RPBE": 1.19}, {"member": "hydroxylated monoclinic ZrO₂(001), with 7.5 bridging OH per nm²", "r²SCAN+rVV10": 0.54, "HSE06-D3(BJ)": 0.58, "rev-vdW-DF2": 0.52, "RPBE": 0.95}, {"member": "hydroxylated α-Al₂O₃(0001), with 5.1 terminal OH and 5.1 bridging OH per nm²", "r²SCAN+rVV10": 0.59, "HSE06-D3(BJ)": 0.65, "rev-vdW-DF2": 0.65, "RPBE": 1.55}, {"member": "hydroxylated β-Ga₂O₃(010), with 5.8 terminal OH and 5.8 bridging OH per nm²", "r²SCAN+rVV10": 0.37, "HSE06-D3(BJ)": 0.4, "rev-vdW-DF2": 0.4, "RPBE": 0.86}, {"member": "α-cristobalite SiO₂(101) with 2.4 OSiMe₃ and 2.4 OH per nm²", "r²SCAN+rVV10": 0.85, "CCSD(T) on a cluster": 0.98, "HSE06-D3(BJ)": 0.91, "rev-vdW-DF2": 0.87, "RPBE": 1.97, "ωB97M-V on a cluster": 1.02}, {"member": "β-Si₃N₄(10-10) with 4.5 NH₂ and 4.5 NH per nm²", "r²SCAN+rVV10": 1.27, "HSE06-D3(BJ)": 1.31, "rev-vdW-DF2": 1.25, "RPBE": 1.38}], "agreement": {"margin": 0.03, "all methods but CCSD(T) on a cluster and RPBE and ωB97M-V on a cluster": {"on_each_member's_sign": {"agree": 13, "disagree": 0}, "on_each_pair's_order": {"agree": 71, "disagree": 1, "too_close_to_tell": 6}}, "all methods": {"on_each_member's_sign": {"agree": 13, "disagree": 0}, "on_each_pair's_order": {"agree": 55, "disagree": 18, "too_close_to_tell": 5}}, "HSE06-D3(BJ) against r²SCAN+rVV10": {"on_each_member's_sign": {"agree": 13, "disagree": 0}, "on_each_pair's_order": {"agree": 73, "disagree": 0, "too_close_to_tell": 5}, "mean_difference": 0.05, "mean_absolute_difference_as_percent_of_the_mean_size": 5.7, "mean_absolute_difference_in_changes_between_members_as_percent_of_their_mean_size": 8.4}, "rev-vdW-DF2 against r²SCAN+rVV10": {"on_each_member's_sign": {"agree": 13, "disagree": 0}, "on_each_pair's_order": {"agree": 73, "disagree": 1, "too_close_to_tell": 4}, "mean_difference": 0.0, "mean_absolute_difference_as_percent_of_the_mean_size": 5.6, "mean_absolute_difference_in_changes_between_members_as_percent_of_their_mean_size": 15.7}, "RPBE against r²SCAN+rVV10": {"on_each_member's_sign": {"agree": 13, "disagree": 0}, "on_each_pair's_order": {"agree": 57, "disagree": 18, "too_close_to_tell": 3}, "mean_difference": 0.559, "mean_absolute_difference_as_percent_of_the_mean_size": 64.1, "mean_absolute_difference_in_changes_between_members_as_percent_of_their_mean_size": 83.0}, "CCSD(T) on a cluster against r²SCAN+rVV10": {"on_each_member's_sign": {"agree": 3, "disagree": 0}, "on_each_pair's_order": {"agree": 3, "disagree": 0}, "mean_difference": 0.183, "mean_absolute_difference_as_percent_of_the_mean_size": 18.5, "mean_absolute_difference_in_changes_between_members_as_percent_of_their_mean_size": 15.7}, "ωB97M-V on a cluster against r²SCAN+rVV10": {"on_each_member's_sign": {"agree": 3, "disagree": 0}, "on_each_pair's_order": {"agree": 3, "disagree": 0}, "mean_difference": 0.233, "mean_absolute_difference_as_percent_of_the_mean_size": 23.5, "mean_absolute_difference_in_changes_between_members_as_percent_of_their_mean_size": 16.5}}}, {"quantity": "the saddle's energy from the gas, in eV", "methods_and_checks": [{"for": ["4H-SiC(0001), with one H on each top Si atom"], "about": "Plane-wave PAW DFT on slabs in VASP 6.6.1, with no zero-point terms. A learned potential proposed the structures, r²SCAN+rVV10 converged them, and any other method is a single point on those. This sort of step hasn't been checked against measurements. Where 17 of our saddles' energies from the gas were set against experiments, mostly for small molecules on silicon and metals, r²SCAN+rVV10 was off by 0.38 eV on average (70% of their mean size), and too low in 16. On the same structures the error was 0.30 eV (55%) in rev-vdW-DF2, 0.28 eV (51%) in RPBE. These checks, and any counts of repeated searches, are from calculations in our DFT code, another code. On our DFT code's structures for 81 cases, VASP's barriers and energies differed from that code's by a mean 0.016 eV in r²SCAN+rVV10 (1.4% of their mean size), by 0.009 eV or less in HSE06-D3(BJ) and RPBE (under 1%), and by 0.031 eV in rev-vdW-DF2 (3%). In the 38 quickest of 64 cases that were repeated whole, r²SCAN+rVV10's values differed by a median 0.013 eV (1%). But three of those searches ended with another path or site, and had values up to fourfold, or 1.5 eV, apart. RPBE has no dispersion term, so can put a state that dispersion binds, as it does a large adsorbed molecule, far too high. The methods' agreement is therefore also counted without it. A value “on a cluster” is a hybrid's on the slab, corrected to the named method on a cluster that is cut from it, and so isn't independent of that hybrid's."}, {"for": ["4H-SiC(0001), with one OH on each top Si atom", "α-cristobalite SiO₂(101) with 2.4 OSiMe₃ and 2.4 OH per nm²", "β-Si₃N₄(10-10) with 4.5 NH₂ and 4.5 NH per nm²"], "about": "Plane-wave PAW DFT on slabs in VASP 6.6.1, with no zero-point terms. A learned potential proposed the structures, r²SCAN+rVV10 converged them, and any other method is a single point on those. This sort of step missed our check against measurements. Against 4 measured apparent activation energies, of silanes with silica's OH and of water with Al–CH₃, with zero-point terms added, r²SCAN+rVV10 was off by 0.27 eV on average (31% of their mean size), and too low in 2. On the same structures the error was 0.26 eV (30%) in HSE06-D3(BJ), 0.28 eV (33%) in rev-vdW-DF2, 0.48 eV (56%) in RPBE. Of 5 differences over 0.3 eV between those cases, r²SCAN+rVV10 had the right sign in 3, and was off by 0.45 eV (55%) on average. One reference was measured in supercritical CO₂, and one is our slope through two measured rates. No barrier of a metal precursor, or on a nitride, was checked. As a rough test of energies, one molecule's ligand exchanges in r²SCAN+rVV10 released this share of a whole cycle's measured heat, which includes the film's condensation: 72% for Al₂O₃. These checks, and any counts of repeated searches, are from calculations in our DFT code, another code. On our DFT code's structures for 81 cases, VASP's barriers and energies differed from that code's by a mean 0.016 eV in r²SCAN+rVV10 (1.4% of their mean size), by 0.009 eV or less in HSE06-D3(BJ) and RPBE (under 1%), and by 0.031 eV in rev-vdW-DF2 (3%). In the 38 quickest of 64 cases that were repeated whole, r²SCAN+rVV10's values differed by a median 0.013 eV (1%). But three of those searches ended with another path or site, and had values up to fourfold, or 1.5 eV, apart. RPBE has no dispersion term, so can put a state that dispersion binds, as it does a large adsorbed molecule, far too high. The methods' agreement is therefore also counted without it. A value “on a cluster” is a hybrid's on the slab, corrected to the named method on a cluster that is cut from it, and so isn't independent of that hybrid's."}, {"for": ["AlN(10-10), with one OH on each top Al and one H on each top N", "GaN(10-10), with one NH₂ on each top Ga and one H on each top N", "aminated monoclinic HfO₂(001), with 3.8 bridging NH₂ and 3.8 bridging OH per nm²", "hydroxylated MgO(111), with 13.1 bridging OH per nm²", "hydroxylated bixbyite In₂O₃(111), with 3.4 bridging OH per nm²", "hydroxylated monoclinic ZrO₂(-111), with 4.5 bridging OH per nm²", "hydroxylated monoclinic ZrO₂(001), with 7.5 bridging OH per nm²", "hydroxylated α-Al₂O₃(0001), with 5.1 terminal OH and 5.1 bridging OH per nm²", "hydroxylated β-Ga₂O₃(010), with 5.8 terminal OH and 5.8 bridging OH per nm²"], "about": "Plane-wave PAW DFT on slabs in VASP 6.6.1, with no zero-point terms. A learned potential proposed the structures, r²SCAN+rVV10 converged them, and any other method is a single point on those. This sort of step missed our check against measurements. Against 4 measured apparent activation energies, of silanes with silica's OH and of water with Al–CH₃, with zero-point terms added, r²SCAN+rVV10 was off by 0.27 eV on average (31% of their mean size), and too low in 2. On the same structures the error was 0.26 eV (30%) in HSE06-D3(BJ), 0.28 eV (33%) in rev-vdW-DF2, 0.48 eV (56%) in RPBE. Of 5 differences over 0.3 eV between those cases, r²SCAN+rVV10 had the right sign in 3, and was off by 0.45 eV (55%) on average. One reference was measured in supercritical CO₂, and one is our slope through two measured rates. No barrier of a metal precursor, or on a nitride, was checked. As a rough test of energies, one molecule's ligand exchanges in r²SCAN+rVV10 released this share of a whole cycle's measured heat, which includes the film's condensation: 72% for Al₂O₃. These checks, and any counts of repeated searches, are from calculations in our DFT code, another code. On our DFT code's structures for 81 cases, VASP's barriers and energies differed from that code's by a mean 0.016 eV in r²SCAN+rVV10 (1.4% of their mean size), by 0.009 eV or less in HSE06-D3(BJ) and RPBE (under 1%), and by 0.031 eV in rev-vdW-DF2 (3%). In the 38 quickest of 64 cases that were repeated whole, r²SCAN+rVV10's values differed by a median 0.013 eV (1%). But three of those searches ended with another path or site, and had values up to fourfold, or 1.5 eV, apart. RPBE has no dispersion term, so can put a state that dispersion binds, as it does a large adsorbed molecule, far too high. The methods' agreement is therefore also counted without it."}], "members": [{"member": "4H-SiC(0001), with one H on each top Si atom", "r²SCAN+rVV10": 1.25, "CCSD(T) on a cluster": 1.41, "HSE06-D3(BJ)": 1.2, "rev-vdW-DF2": 1.29, "RPBE": 2.22, "ωB97M-V on a cluster": 1.49}, {"member": "4H-SiC(0001), with one OH on each top Si atom", "r²SCAN+rVV10": -0.03, "CCSD(T) on a cluster": 0.04, "HSE06-D3(BJ)": 0.03, "rev-vdW-DF2": 0.19, "RPBE": 1.32, "ωB97M-V on a cluster": 0.12}, {"member": "AlN(10-10), with one OH on each top Al and one H on each top N", "r²SCAN+rVV10": -0.26, "HSE06-D3(BJ)": -0.22, "rev-vdW-DF2": 0.0, "RPBE": 1.16}, {"member": "GaN(10-10), with one NH₂ on each top Ga and one H on each top N", "r²SCAN+rVV10": -0.02, "HSE06-D3(BJ)": 0.02, "rev-vdW-DF2": 0.32, "RPBE": 1.63}, {"member": "aminated monoclinic HfO₂(001), with 3.8 bridging NH₂ and 3.8 bridging OH per nm²", "r²SCAN+rVV10": 0.31, "HSE06-D3(BJ)": 0.3, "rev-vdW-DF2": 0.58, "RPBE": 1.86}, {"member": "hydroxylated MgO(111), with 13.1 bridging OH per nm²", "r²SCAN+rVV10": -0.05, "HSE06-D3(BJ)": -0.16, "rev-vdW-DF2": 0.24, "RPBE": 1.45}, {"member": "hydroxylated bixbyite In₂O₃(111), with 3.4 bridging OH per nm²", "note": "Its own record lists a doubt. Its barrier is out of a deeper well, in which a ligand has passed to the surface.", "r²SCAN+rVV10": -0.57, "HSE06-D3(BJ)": -0.57, "rev-vdW-DF2": -0.25, "RPBE": 1.07}, {"member": "hydroxylated monoclinic ZrO₂(-111), with 4.5 bridging OH per nm²", "note": "Its own record lists a doubt.", "r²SCAN+rVV10": -0.48, "HSE06-D3(BJ)": -0.63, "rev-vdW-DF2": -0.13, "RPBE": 1.19}, {"member": "hydroxylated monoclinic ZrO₂(001), with 7.5 bridging OH per nm²", "r²SCAN+rVV10": -0.63, "HSE06-D3(BJ)": -0.63, "rev-vdW-DF2": -0.31, "RPBE": 0.95}, {"member": "hydroxylated α-Al₂O₃(0001), with 5.1 terminal OH and 5.1 bridging OH per nm²", "r²SCAN+rVV10": -0.18, "HSE06-D3(BJ)": -0.1, "rev-vdW-DF2": 0.12, "RPBE": 1.55}, {"member": "hydroxylated β-Ga₂O₃(010), with 5.8 terminal OH and 5.8 bridging OH per nm²", "r²SCAN+rVV10": -0.68, "HSE06-D3(BJ)": -0.52, "rev-vdW-DF2": -0.33, "RPBE": 0.86}, {"member": "α-cristobalite SiO₂(101) with 2.4 OSiMe₃ and 2.4 OH per nm²", "r²SCAN+rVV10": 0.08, "CCSD(T) on a cluster": 0.24, "HSE06-D3(BJ)": 0.19, "rev-vdW-DF2": 0.26, "RPBE": 1.97, "ωB97M-V on a cluster": 0.29}, {"member": "β-Si₃N₄(10-10) with 4.5 NH₂ and 4.5 NH per nm²", "r²SCAN+rVV10": 0.17, "CCSD(T) on a cluster": 0.1, "HSE06-D3(BJ)": 0.14, "rev-vdW-DF2": 0.37, "RPBE": 1.38, "ωB97M-V on a cluster": 0.28}], "agreement": {"margin": 0.03, "all methods but CCSD(T) on a cluster and RPBE and ωB97M-V on a cluster": {"on_each_member's_sign": {"agree": 8, "disagree": 2, "too_close_to_tell": 3}, "on_each_pair's_order": {"agree": 66, "disagree": 8, "too_close_to_tell": 4}}, "all methods": {"on_each_member's_sign": {"agree": 4, "disagree": 7, "too_close_to_tell": 2}, "on_each_pair's_order": {"agree": 60, "disagree": 13, "too_close_to_tell": 5}}, "HSE06-D3(BJ) against r²SCAN+rVV10": {"on_each_member's_sign": {"agree": 11, "disagree": 0, "too_close_to_tell": 2}, "on_each_pair's_order": {"agree": 68, "disagree": 6, "too_close_to_tell": 4}, "mean_difference": 0.0108, "mean_absolute_difference_as_percent_of_the_mean_size": 17.8, "mean_absolute_difference_in_changes_between_members_as_percent_of_their_mean_size": 18.1}, "rev-vdW-DF2 against r²SCAN+rVV10": {"on_each_member's_sign": {"agree": 8, "disagree": 2, "too_close_to_tell": 3}, "on_each_pair's_order": {"agree": 72, "disagree": 1, "too_close_to_tell": 5}, "mean_difference": 0.265, "mean_absolute_difference_as_percent_of_the_mean_size": 73.0, "mean_absolute_difference_in_changes_between_members_as_percent_of_their_mean_size": 17.3}, "RPBE against r²SCAN+rVV10": {"on_each_member's_sign": {"agree": 4, "disagree": 7, "too_close_to_tell": 2}, "on_each_pair's_order": {"agree": 67, "disagree": 7, "too_close_to_tell": 4}, "mean_difference": 1.52, "mean_absolute_difference_as_percent_of_the_mean_size": 418.3, "mean_absolute_difference_in_changes_between_members_as_percent_of_their_mean_size": 48.3}, "CCSD(T) on a cluster against r²SCAN+rVV10": {"on_each_member's_sign": {"agree": 3, "disagree": 0, "too_close_to_tell": 1}, "on_each_pair's_order": {"agree": 5, "disagree": 1}, "mean_difference": 0.08, "mean_absolute_difference_as_percent_of_the_mean_size": 30.1, "mean_absolute_difference_in_changes_between_members_as_percent_of_their_mean_size": 19.8}, "ωB97M-V on a cluster against r²SCAN+rVV10": {"on_each_member's_sign": {"agree": 3, "disagree": 0, "too_close_to_tell": 1}, "on_each_pair's_order": {"agree": 5, "disagree": 0, "too_close_to_tell": 1}, "mean_difference": 0.177, "mean_absolute_difference_as_percent_of_the_mean_size": 46.4, "mean_absolute_difference_in_changes_between_members_as_percent_of_their_mean_size": 11.5}}}, {"quantity": "the adsorption energy, in eV", "methods_and_checks": [{"for": ["4H-SiC(0001), with one H on each top Si atom"], "about": "Plane-wave PAW DFT on slabs in VASP 6.6.1, with no zero-point terms. A learned potential proposed the structures, r²SCAN+rVV10 converged them, and any other method is a single point on those. This sort of step hasn't been checked against measurements. Where 17 of our saddles' energies from the gas were set against experiments, mostly for small molecules on silicon and metals, r²SCAN+rVV10 was off by 0.38 eV on average (70% of their mean size), and too low in 16. On the same structures the error was 0.30 eV (55%) in rev-vdW-DF2, 0.28 eV (51%) in RPBE. These checks, and any counts of repeated searches, are from calculations in our DFT code, another code. On our DFT code's structures for 81 cases, VASP's barriers and energies differed from that code's by a mean 0.016 eV in r²SCAN+rVV10 (1.4% of their mean size), by 0.009 eV or less in HSE06-D3(BJ) and RPBE (under 1%), and by 0.031 eV in rev-vdW-DF2 (3%). In the 38 quickest of 64 cases that were repeated whole, r²SCAN+rVV10's values differed by a median 0.013 eV (1%). But three of those searches ended with another path or site, and had values up to fourfold, or 1.5 eV, apart. RPBE has no dispersion term, so can put a state that dispersion binds, as it does a large adsorbed molecule, far too high. The methods' agreement is therefore also counted without it. A value “on a cluster” is a hybrid's on the slab, corrected to the named method on a cluster that is cut from it, and so isn't independent of that hybrid's."}, {"for": ["4H-SiC(0001), with one OH on each top Si atom", "α-cristobalite SiO₂(101) with 2.4 OSiMe₃ and 2.4 OH per nm²", "β-Si₃N₄(10-10) with 4.5 NH₂ and 4.5 NH per nm²"], "about": "Plane-wave PAW DFT on slabs in VASP 6.6.1, with no zero-point terms. A learned potential proposed the structures, r²SCAN+rVV10 converged them, and any other method is a single point on those. This sort of step missed our check against measurements. Against 4 measured apparent activation energies, of silanes with silica's OH and of water with Al–CH₃, with zero-point terms added, r²SCAN+rVV10 was off by 0.27 eV on average (31% of their mean size), and too low in 2. On the same structures the error was 0.26 eV (30%) in HSE06-D3(BJ), 0.28 eV (33%) in rev-vdW-DF2, 0.48 eV (56%) in RPBE. Of 5 differences over 0.3 eV between those cases, r²SCAN+rVV10 had the right sign in 3, and was off by 0.45 eV (55%) on average. One reference was measured in supercritical CO₂, and one is our slope through two measured rates. No barrier of a metal precursor, or on a nitride, was checked. As a rough test of energies, one molecule's ligand exchanges in r²SCAN+rVV10 released this share of a whole cycle's measured heat, which includes the film's condensation: 72% for Al₂O₃. These checks, and any counts of repeated searches, are from calculations in our DFT code, another code. On our DFT code's structures for 81 cases, VASP's barriers and energies differed from that code's by a mean 0.016 eV in r²SCAN+rVV10 (1.4% of their mean size), by 0.009 eV or less in HSE06-D3(BJ) and RPBE (under 1%), and by 0.031 eV in rev-vdW-DF2 (3%). In the 38 quickest of 64 cases that were repeated whole, r²SCAN+rVV10's values differed by a median 0.013 eV (1%). But three of those searches ended with another path or site, and had values up to fourfold, or 1.5 eV, apart. RPBE has no dispersion term, so can put a state that dispersion binds, as it does a large adsorbed molecule, far too high. The methods' agreement is therefore also counted without it. A value “on a cluster” is a hybrid's on the slab, corrected to the named method on a cluster that is cut from it, and so isn't independent of that hybrid's."}, {"for": ["AlN(10-10), with one OH on each top Al and one H on each top N", "GaN(10-10), with one NH₂ on each top Ga and one H on each top N", "aminated monoclinic HfO₂(001), with 3.8 bridging NH₂ and 3.8 bridging OH per nm²", "hydroxylated MgO(111), with 13.1 bridging OH per nm²", "hydroxylated bixbyite In₂O₃(111), with 3.4 bridging OH per nm²", "hydroxylated monoclinic ZrO₂(-111), with 4.5 bridging OH per nm²", "hydroxylated monoclinic ZrO₂(001), with 7.5 bridging OH per nm²", "hydroxylated α-Al₂O₃(0001), with 5.1 terminal OH and 5.1 bridging OH per nm²", "hydroxylated β-Ga₂O₃(010), with 5.8 terminal OH and 5.8 bridging OH per nm²"], "about": "Plane-wave PAW DFT on slabs in VASP 6.6.1, with no zero-point terms. A learned potential proposed the structures, r²SCAN+rVV10 converged them, and any other method is a single point on those. This sort of step missed our check against measurements. Against 4 measured apparent activation energies, of silanes with silica's OH and of water with Al–CH₃, with zero-point terms added, r²SCAN+rVV10 was off by 0.27 eV on average (31% of their mean size), and too low in 2. On the same structures the error was 0.26 eV (30%) in HSE06-D3(BJ), 0.28 eV (33%) in rev-vdW-DF2, 0.48 eV (56%) in RPBE. Of 5 differences over 0.3 eV between those cases, r²SCAN+rVV10 had the right sign in 3, and was off by 0.45 eV (55%) on average. One reference was measured in supercritical CO₂, and one is our slope through two measured rates. No barrier of a metal precursor, or on a nitride, was checked. As a rough test of energies, one molecule's ligand exchanges in r²SCAN+rVV10 released this share of a whole cycle's measured heat, which includes the film's condensation: 72% for Al₂O₃. These checks, and any counts of repeated searches, are from calculations in our DFT code, another code. On our DFT code's structures for 81 cases, VASP's barriers and energies differed from that code's by a mean 0.016 eV in r²SCAN+rVV10 (1.4% of their mean size), by 0.009 eV or less in HSE06-D3(BJ) and RPBE (under 1%), and by 0.031 eV in rev-vdW-DF2 (3%). In the 38 quickest of 64 cases that were repeated whole, r²SCAN+rVV10's values differed by a median 0.013 eV (1%). But three of those searches ended with another path or site, and had values up to fourfold, or 1.5 eV, apart. RPBE has no dispersion term, so can put a state that dispersion binds, as it does a large adsorbed molecule, far too high. The methods' agreement is therefore also counted without it."}], "members": [{"member": "4H-SiC(0001), with one H on each top Si atom", "r²SCAN+rVV10": -0.39, "CCSD(T) on a cluster": -0.53, "HSE06-D3(BJ)": -0.55, "rev-vdW-DF2": -0.38, "RPBE": 0.24, "ωB97M-V on a cluster": -0.52}, {"member": "4H-SiC(0001), with one OH on each top Si atom", "r²SCAN+rVV10": -0.52, "CCSD(T) on a cluster": -0.56, "HSE06-D3(BJ)": -0.54, "rev-vdW-DF2": -0.42, "RPBE": 0.36, "ωB97M-V on a cluster": -0.54}, {"member": "AlN(10-10), with one OH on each top Al and one H on each top N", "r²SCAN+rVV10": -0.98, "HSE06-D3(BJ)": -0.97, "rev-vdW-DF2": -0.69, "RPBE": 0.57}, {"member": "GaN(10-10), with one NH₂ on each top Ga and one H on each top N", "r²SCAN+rVV10": -0.88, "HSE06-D3(BJ)": -0.88, "rev-vdW-DF2": -0.51, "RPBE": 0.8}, {"member": "aminated monoclinic HfO₂(001), with 3.8 bridging NH₂ and 3.8 bridging OH per nm²", "r²SCAN+rVV10": -1.15, "HSE06-D3(BJ)": -1.18, "rev-vdW-DF2": -0.82, "RPBE": 0.59}, {"member": "hydroxylated MgO(111), with 13.1 bridging OH per nm²", "r²SCAN+rVV10": -0.75, "HSE06-D3(BJ)": -0.9, "rev-vdW-DF2": -0.51, "RPBE": 0.44}, {"member": "hydroxylated bixbyite In₂O₃(111), with 3.4 bridging OH per nm²", "note": "Its own record lists a doubt. In its adsorbed state a bond of the surface's own has already changed. Its barrier is out of a deeper well, in which a ligand has passed to the surface.", "r²SCAN+rVV10": -1.19, "HSE06-D3(BJ)": -1.19, "rev-vdW-DF2": -0.69, "RPBE": 0.88}, {"member": "hydroxylated monoclinic ZrO₂(-111), with 4.5 bridging OH per nm²", "note": "Its own record lists a doubt. In its adsorbed state a bond of the surface's own has already changed.", "r²SCAN+rVV10": -1.54, "HSE06-D3(BJ)": -1.7, "rev-vdW-DF2": -1.1, "RPBE": 0.3}, {"member": "hydroxylated monoclinic ZrO₂(001), with 7.5 bridging OH per nm²", "r²SCAN+rVV10": -1.17, "HSE06-D3(BJ)": -1.21, "rev-vdW-DF2": -0.84, "RPBE": 0.52}, {"member": "hydroxylated α-Al₂O₃(0001), with 5.1 terminal OH and 5.1 bridging OH per nm²", "r²SCAN+rVV10": -0.77, "HSE06-D3(BJ)": -0.75, "rev-vdW-DF2": -0.54, "RPBE": 0.54}, {"member": "hydroxylated β-Ga₂O₃(010), with 5.8 terminal OH and 5.8 bridging OH per nm²", "r²SCAN+rVV10": -1.03, "HSE06-D3(BJ)": -0.92, "rev-vdW-DF2": -0.74, "RPBE": 0.47}, {"member": "α-cristobalite SiO₂(101) with 2.4 OSiMe₃ and 2.4 OH per nm²", "r²SCAN+rVV10": -0.77, "CCSD(T) on a cluster": -0.74, "HSE06-D3(BJ)": -0.72, "rev-vdW-DF2": -0.61, "RPBE": 0.89, "ωB97M-V on a cluster": -0.73}, {"member": "β-Si₃N₄(10-10) with 4.5 NH₂ and 4.5 NH per nm²", "r²SCAN+rVV10": -1.1, "HSE06-D3(BJ)": -1.16, "rev-vdW-DF2": -0.88, "RPBE": 0.56}], "agreement": {"margin": 0.03, "all methods but CCSD(T) on a cluster and RPBE and ωB97M-V on a cluster": {"on_each_member's_sign": {"agree": 13, "disagree": 0}, "on_each_pair's_order": {"agree": 61, "disagree": 8, "too_close_to_tell": 9}}, "all methods": {"on_each_member's_sign": {"agree": 0, "disagree": 13}, "on_each_pair's_order": {"agree": 23, "disagree": 45, "too_close_to_tell": 10}}, "HSE06-D3(BJ) against r²SCAN+rVV10": {"on_each_member's_sign": {"agree": 13, "disagree": 0}, "on_each_pair's_order": {"agree": 66, "disagree": 1, "too_close_to_tell": 11}, "mean_difference": -0.0331, "mean_absolute_difference_as_percent_of_the_mean_size": 6.6, "mean_absolute_difference_in_changes_between_members_as_percent_of_their_mean_size": 26.4}, "rev-vdW-DF2 against r²SCAN+rVV10": {"on_each_member's_sign": {"agree": 13, "disagree": 0}, "on_each_pair's_order": {"agree": 64, "disagree": 6, "too_close_to_tell": 8}, "mean_difference": 0.27, "mean_absolute_difference_as_percent_of_the_mean_size": 28.7, "mean_absolute_difference_in_changes_between_members_as_percent_of_their_mean_size": 43.7}, "RPBE against r²SCAN+rVV10": {"on_each_member's_sign": {"agree": 0, "disagree": 13}, "on_each_pair's_order": {"agree": 26, "disagree": 39, "too_close_to_tell": 13}, "mean_difference": 1.49, "mean_absolute_difference_as_percent_of_the_mean_size": 158.5, "mean_absolute_difference_in_changes_between_members_as_percent_of_their_mean_size": 124.3}, "CCSD(T) on a cluster against r²SCAN+rVV10": {"on_each_member's_sign": {"agree": 3, "disagree": 0}, "on_each_pair's_order": {"agree": 2, "disagree": 0, "too_close_to_tell": 1}, "mean_difference": -0.05, "mean_absolute_difference_as_percent_of_the_mean_size": 12.5, "mean_absolute_difference_in_changes_between_members_as_percent_of_their_mean_size": 44.7}, "ωB97M-V on a cluster against r²SCAN+rVV10": {"on_each_member's_sign": {"agree": 3, "disagree": 0}, "on_each_pair's_order": {"agree": 2, "disagree": 0, "too_close_to_tell": 1}, "mean_difference": -0.0367, "mean_absolute_difference_as_percent_of_the_mean_size": 11.3, "mean_absolute_difference_in_changes_between_members_as_percent_of_their_mean_size": 44.7}}}, {"quantity": "the reaction energy, in eV", "methods_and_checks": [{"for": ["4H-SiC(0001), with one H on each top Si atom"], "about": "Plane-wave PAW DFT on slabs in VASP 6.6.1, with no zero-point terms. A learned potential proposed the structures, r²SCAN+rVV10 converged them, and any other method is a single point on those. This sort of step hasn't been checked against measurements. Where 17 of our saddles' energies from the gas were set against experiments, mostly for small molecules on silicon and metals, r²SCAN+rVV10 was off by 0.38 eV on average (70% of their mean size), and too low in 16. On the same structures the error was 0.30 eV (55%) in rev-vdW-DF2, 0.28 eV (51%) in RPBE. These checks, and any counts of repeated searches, are from calculations in our DFT code, another code. On our DFT code's structures for 81 cases, VASP's barriers and energies differed from that code's by a mean 0.016 eV in r²SCAN+rVV10 (1.4% of their mean size), by 0.009 eV or less in HSE06-D3(BJ) and RPBE (under 1%), and by 0.031 eV in rev-vdW-DF2 (3%). In the 38 quickest of 64 cases that were repeated whole, r²SCAN+rVV10's values differed by a median 0.013 eV (1%). But three of those searches ended with another path or site, and had values up to fourfold, or 1.5 eV, apart. RPBE has no dispersion term, so can put a state that dispersion binds, as it does a large adsorbed molecule, far too high. The methods' agreement is therefore also counted without it. A value “on a cluster” is a hybrid's on the slab, corrected to the named method on a cluster that is cut from it, and so isn't independent of that hybrid's."}, {"for": ["4H-SiC(0001), with one OH on each top Si atom", "α-cristobalite SiO₂(101) with 2.4 OSiMe₃ and 2.4 OH per nm²", "β-Si₃N₄(10-10) with 4.5 NH₂ and 4.5 NH per nm²"], "about": "Plane-wave PAW DFT on slabs in VASP 6.6.1, with no zero-point terms. A learned potential proposed the structures, r²SCAN+rVV10 converged them, and any other method is a single point on those. This sort of step missed our check against measurements. Against 4 measured apparent activation energies, of silanes with silica's OH and of water with Al–CH₃, with zero-point terms added, r²SCAN+rVV10 was off by 0.27 eV on average (31% of their mean size), and too low in 2. On the same structures the error was 0.26 eV (30%) in HSE06-D3(BJ), 0.28 eV (33%) in rev-vdW-DF2, 0.48 eV (56%) in RPBE. Of 5 differences over 0.3 eV between those cases, r²SCAN+rVV10 had the right sign in 3, and was off by 0.45 eV (55%) on average. One reference was measured in supercritical CO₂, and one is our slope through two measured rates. No barrier of a metal precursor, or on a nitride, was checked. As a rough test of energies, one molecule's ligand exchanges in r²SCAN+rVV10 released this share of a whole cycle's measured heat, which includes the film's condensation: 72% for Al₂O₃. These checks, and any counts of repeated searches, are from calculations in our DFT code, another code. On our DFT code's structures for 81 cases, VASP's barriers and energies differed from that code's by a mean 0.016 eV in r²SCAN+rVV10 (1.4% of their mean size), by 0.009 eV or less in HSE06-D3(BJ) and RPBE (under 1%), and by 0.031 eV in rev-vdW-DF2 (3%). In the 38 quickest of 64 cases that were repeated whole, r²SCAN+rVV10's values differed by a median 0.013 eV (1%). But three of those searches ended with another path or site, and had values up to fourfold, or 1.5 eV, apart. RPBE has no dispersion term, so can put a state that dispersion binds, as it does a large adsorbed molecule, far too high. The methods' agreement is therefore also counted without it. A value “on a cluster” is a hybrid's on the slab, corrected to the named method on a cluster that is cut from it, and so isn't independent of that hybrid's."}, {"for": ["AlN(10-10), with one OH on each top Al and one H on each top N", "GaN(10-10), with one NH₂ on each top Ga and one H on each top N", "aminated monoclinic HfO₂(001), with 3.8 bridging NH₂ and 3.8 bridging OH per nm²", "hydroxylated MgO(111), with 13.1 bridging OH per nm²", "hydroxylated bixbyite In₂O₃(111), with 3.4 bridging OH per nm²", "hydroxylated monoclinic ZrO₂(-111), with 4.5 bridging OH per nm²", "hydroxylated monoclinic ZrO₂(001), with 7.5 bridging OH per nm²", "hydroxylated α-Al₂O₃(0001), with 5.1 terminal OH and 5.1 bridging OH per nm²", "hydroxylated β-Ga₂O₃(010), with 5.8 terminal OH and 5.8 bridging OH per nm²"], "about": "Plane-wave PAW DFT on slabs in VASP 6.6.1, with no zero-point terms. A learned potential proposed the structures, r²SCAN+rVV10 converged them, and any other method is a single point on those. This sort of step missed our check against measurements. Against 4 measured apparent activation energies, of silanes with silica's OH and of water with Al–CH₃, with zero-point terms added, r²SCAN+rVV10 was off by 0.27 eV on average (31% of their mean size), and too low in 2. On the same structures the error was 0.26 eV (30%) in HSE06-D3(BJ), 0.28 eV (33%) in rev-vdW-DF2, 0.48 eV (56%) in RPBE. Of 5 differences over 0.3 eV between those cases, r²SCAN+rVV10 had the right sign in 3, and was off by 0.45 eV (55%) on average. One reference was measured in supercritical CO₂, and one is our slope through two measured rates. No barrier of a metal precursor, or on a nitride, was checked. As a rough test of energies, one molecule's ligand exchanges in r²SCAN+rVV10 released this share of a whole cycle's measured heat, which includes the film's condensation: 72% for Al₂O₃. These checks, and any counts of repeated searches, are from calculations in our DFT code, another code. On our DFT code's structures for 81 cases, VASP's barriers and energies differed from that code's by a mean 0.016 eV in r²SCAN+rVV10 (1.4% of their mean size), by 0.009 eV or less in HSE06-D3(BJ) and RPBE (under 1%), and by 0.031 eV in rev-vdW-DF2 (3%). In the 38 quickest of 64 cases that were repeated whole, r²SCAN+rVV10's values differed by a median 0.013 eV (1%). But three of those searches ended with another path or site, and had values up to fourfold, or 1.5 eV, apart. RPBE has no dispersion term, so can put a state that dispersion binds, as it does a large adsorbed molecule, far too high. The methods' agreement is therefore also counted without it."}], "members": [{"member": "4H-SiC(0001), with one H on each top Si atom", "r²SCAN+rVV10": -0.84, "CCSD(T) on a cluster": -0.88, "HSE06-D3(BJ)": -1.01, "rev-vdW-DF2": -0.8, "RPBE": -0.55, "ωB97M-V on a cluster": -0.92}, {"member": "4H-SiC(0001), with one OH on each top Si atom", "r²SCAN+rVV10": -1.79, "CCSD(T) on a cluster": -1.91, "HSE06-D3(BJ)": -1.78, "rev-vdW-DF2": -1.56, "RPBE": -1.02, "ωB97M-V on a cluster": -1.83}, {"member": "AlN(10-10), with one OH on each top Al and one H on each top N", "r²SCAN+rVV10": -1.48, "HSE06-D3(BJ)": -1.46, "rev-vdW-DF2": -1.3, "RPBE": -0.82}, {"member": "GaN(10-10), with one NH₂ on each top Ga and one H on each top N", "r²SCAN+rVV10": -1.61, "HSE06-D3(BJ)": -1.62, "rev-vdW-DF2": -1.33, "RPBE": -0.68}, {"member": "aminated monoclinic HfO₂(001), with 3.8 bridging NH₂ and 3.8 bridging OH per nm²", "note": "In RPBE another of its products lies lower.", "r²SCAN+rVV10": -1.19, "HSE06-D3(BJ)": -1.23, "rev-vdW-DF2": -0.95, "RPBE": -0.25}, {"member": "hydroxylated MgO(111), with 13.1 bridging OH per nm²", "r²SCAN+rVV10": -1.41, "HSE06-D3(BJ)": -1.46, "rev-vdW-DF2": -1.19, "RPBE": -0.62}, {"member": "hydroxylated bixbyite In₂O₃(111), with 3.4 bridging OH per nm²", "note": "Its own record lists a doubt. Its barrier is out of a deeper well, in which a ligand has passed to the surface.", "r²SCAN+rVV10": -1.66, "HSE06-D3(BJ)": -1.71, "rev-vdW-DF2": -1.48, "RPBE": -1.08}, {"member": "hydroxylated monoclinic ZrO₂(-111), with 4.5 bridging OH per nm²", "note": "Its own record lists a doubt.", "r²SCAN+rVV10": -1.81, "HSE06-D3(BJ)": -1.82, "rev-vdW-DF2": -1.51, "RPBE": -0.67}, {"member": "hydroxylated monoclinic ZrO₂(001), with 7.5 bridging OH per nm²", "note": "In RPBE another of its products lies lower.", "r²SCAN+rVV10": -2.13, "HSE06-D3(BJ)": -2.14, "rev-vdW-DF2": -1.83, "RPBE": -1.24}, {"member": "hydroxylated α-Al₂O₃(0001), with 5.1 terminal OH and 5.1 bridging OH per nm²", "note": "In RPBE another of its products lies lower.", "r²SCAN+rVV10": -2.08, "HSE06-D3(BJ)": -2.04, "rev-vdW-DF2": -1.73, "RPBE": -0.95}, {"member": "hydroxylated β-Ga₂O₃(010), with 5.8 terminal OH and 5.8 bridging OH per nm²", "note": "In RPBE another of its products lies lower.", "r²SCAN+rVV10": -2.23, "HSE06-D3(BJ)": -2.17, "rev-vdW-DF2": -1.9, "RPBE": -1.36}, {"member": "α-cristobalite SiO₂(101) with 2.4 OSiMe₃ and 2.4 OH per nm²", "r²SCAN+rVV10": -1.42, "CCSD(T) on a cluster": -1.44, "HSE06-D3(BJ)": -1.4, "rev-vdW-DF2": -1.27, "RPBE": -0.46, "ωB97M-V on a cluster": -1.42}, {"member": "β-Si₃N₄(10-10) with 4.5 NH₂ and 4.5 NH per nm²", "r²SCAN+rVV10": -1.62, "HSE06-D3(BJ)": -1.72, "rev-vdW-DF2": -1.45, "RPBE": -0.7}], "agreement": {"margin": 0.03, "all methods but CCSD(T) on a cluster and RPBE and ωB97M-V on a cluster": {"on_each_member's_sign": {"agree": 13, "disagree": 0}, "on_each_pair's_order": {"agree": 69, "disagree": 2, "too_close_to_tell": 7}}, "all methods": {"on_each_member's_sign": {"agree": 13, "disagree": 0}, "on_each_pair's_order": {"agree": 60, "disagree": 11, "too_close_to_tell": 7}}, "HSE06-D3(BJ) against r²SCAN+rVV10": {"on_each_member's_sign": {"agree": 13, "disagree": 0}, "on_each_pair's_order": {"agree": 72, "disagree": 0, "too_close_to_tell": 6}, "mean_difference": -0.0223, "mean_absolute_difference_as_percent_of_the_mean_size": 2.8, "mean_absolute_difference_in_changes_between_members_as_percent_of_their_mean_size": 15.2}, "rev-vdW-DF2 against r²SCAN+rVV10": {"on_each_member's_sign": {"agree": 13, "disagree": 0}, "on_each_pair's_order": {"agree": 71, "disagree": 0, "too_close_to_tell": 7}, "mean_difference": 0.228, "mean_absolute_difference_as_percent_of_the_mean_size": 14.0, "mean_absolute_difference_in_changes_between_members_as_percent_of_their_mean_size": 22.0}, "RPBE against r²SCAN+rVV10": {"on_each_member's_sign": {"agree": 13, "disagree": 0}, "on_each_pair's_order": {"agree": 64, "disagree": 9, "too_close_to_tell": 5}, "mean_difference": 0.836, "mean_absolute_difference_as_percent_of_the_mean_size": 51.1, "mean_absolute_difference_in_changes_between_members_as_percent_of_their_mean_size": 56.3}, "CCSD(T) on a cluster against r²SCAN+rVV10": {"on_each_member's_sign": {"agree": 3, "disagree": 0}, "on_each_pair's_order": {"agree": 3, "disagree": 0}, "mean_difference": -0.06, "mean_absolute_difference_as_percent_of_the_mean_size": 4.4, "mean_absolute_difference_in_changes_between_members_as_percent_of_their_mean_size": 10.5}, "ωB97M-V on a cluster against r²SCAN+rVV10": {"on_each_member's_sign": {"agree": 3, "disagree": 0}, "on_each_pair's_order": {"agree": 3, "disagree": 0}, "mean_difference": -0.04, "mean_absolute_difference_as_percent_of_the_mean_size": 3.0, "mean_absolute_difference_in_changes_between_members_as_percent_of_their_mean_size": 8.4}}}]}